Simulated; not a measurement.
{"formula": "NdTe2", "space_group": "P4/nmm", "property": "relaxed structure and ground state", "method": {"name": "r²SCAN-L", "program": "VASP 6.6.1", "in_general": "The crystal is relaxed with density functional theory in VASP, a plane-wave PAW code, using r²SCAN-L, a meta-GGA functional that takes the density's Laplacian in place of the orbitals' kinetic energy, with spin. DFT starts from a learned potential's guess (PET-MAD or PET-OMat) where that lies near the starting structure, and from the starting structure too where the guess goes far. A few collinear magnetic orders are tried wherever a moment survives, and the relaxation keeps the starting symmetry unless such an order lowers it. All this is at 0 K, for perfectly ordered crystals, without zero-point energy, spin–orbit coupling, a Hubbard U or long-range dispersion forces. VASP gives the energies, forces and stresses, and our own optimiser moves the atoms and the cell, with the stress corrected for the finite cutoff. With moments it converges badly in VASP at these settings. In our tests on 16 small magnets a tenth of its runs failed, and only four crystals had a result after four or more hours on 16 CPUs. Four elements that it doesn't take here converged in it to energies that seem too low by over 0.1 eV per atom, and a compound could do the same.", "caveats": ["Holding 4f in the core can leave false steps in formation energy against La and Lu, which keep it in the valence. We haven't measured them in r²SCAN-L. A frozen 4f shell overstates the lanthanides' contraction. In our r²SCAN tests against measured cells, insulators' volumes were typically 2% too large with Pr or Nd and 1 to 2% too small with Dy to Tm, against 0.5% too large with Y, La or Lu.", "In our tests this functional took one or more elements, which it isn't run on, to energies that seem too low by over 0.1 eV per atom. A compound could do the same.", "Our PAW files hold the 4f electrons of Nd in the core, as those of a trivalent ion, so its 4f moments and levels are left out unless a method treats that shell by name."]}, "notes": ["Nd is calculated as trivalent, with its 4f electrons held in the core, so their moment and levels are left out.", "Holding 4f in the core can leave false steps in formation energy against La and Lu, which keep it in the valence. We haven't measured them in r²SCAN-L. A frozen 4f shell overstates the lanthanides' contraction. In our r²SCAN tests against measured cells, insulators' volumes were typically 2% too large with Pr or Nd and 1 to 2% too small with Dy to Tm, against 0.5% too large with Y, La or Lu."], "structure": {"origin_choice": 2, "cell": {"a": 4.52, "c": 9.137}, "sites": [["Nd", "2c", 0.25, 0.25, 0.2717], ["Te", "2a", 0.75, 0.25, 0], ["Te", "2c", 0.25, 0.25, 0.6303]], "relaxed_in": "r²SCAN-L", "starting_structure": "a calculated one from the Materials Project", "before_relaxation": {"space_group": "P4/nmm", "origin_choice": 2, "cell": {"a": 4.514, "c": 9.171}, "sites": [["Nd", "2c", 0.25, 0.25, 0.2721], ["Te", "2a", 0.75, 0.25, 0], ["Te", "2c", 0.25, 0.25, 0.6297]]}}, "values": {"volume_Å3_per_atom": 31.11, "density_g_per_cm3": 7.11, "formation_energy_eV_per_atom": -1.4, "band_gap_eV": 0.0, "magnetic_order_without_4f_moments": "none"}, "notes_on_the_results": {"notes": ["Relaxed NdTe₂: space group P4/nmm, 6 atoms in the primitive cell, 31.11 Å³ per atom, 7.11 g/cm³", "Neighbours: Nd has 9 Te (1 at 3.28, 4 at 3.32 and 4 at 3.36 Å). Te1 has 4 Te at 3.20 Å and 4 Nd at 3.36 Å. Te2 has 5 Nd (1 at 3.28 and 4 at 3.32 Å).", "Formation energy: −1.400 eV per atom, from double hcp Nd (space group P6_3/mmc) and trigonal Te (space group P3_121).", "Magnetism: no moments. No lower state came from starting with parallel spins. Nd's 4f moment is left out, since its 4f electrons are held in the core.", "Band gap (r²SCAN-L): none, so it is a metal. The density of states at the Fermi level, averaged over about 0.1 eV, is 0.19 per eV per atom."]}, "run_times": {"this_calculation": ["The learned potential PET-OMat, first guess at the structure, which DFT may not use (6 atoms): 10 s on 4 vCPUs (AMD EPYC).", "VASP, r²SCAN-L single point, 4 runs (6 atoms): from 59 s (128 k-points, light settings) to 4.1 min (294 k-points) on 4 vCPUs, summing to 9.8 min.", "The learned potential PET-OMat, finite-difference Hessian to precondition DFT's relaxation (6 atoms): 9 s on 4 vCPUs (Intel Xeon).", "VASP, r²SCAN-L relaxation (6 atoms, 128 k-points, 4 steps): 3.0 min on 16 vCPUs (AMD EPYC).", "VASP, r²SCAN-L single point with band energies (6 atoms, 216 k-points, bands at 72 k-points): 94 s on 16 vCPUs (AMD EPYC).", "Together these used 1.9 vCPU-hours."]}}